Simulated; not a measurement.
{"formula": "Rb2KPu3O12", "space_group": "R-3m", "property": "orbital make-up of the electronic states", "method": {"name": "r²SCAN+U (U = 1 eV on Pu), with Löwdin's projections of the states", "program": "dft", "known_error": "We haven't tested it with a U on an f shell, and without a U another choice of orbitals often changes a share by 10 to 60% of itself, and typically moves a centre by 0.1 eV, or by 0.3 for an early metal's d and 0.7 for a metal's p."}, "notes": ["The DFT code projects the states on free atoms' orbitals, made orthogonal by Löwdin's method, and our own script averages over energy, so counts and shares are approximate.", "A shell's centre is the mean energy of the middle 80% of its filled states, over all its element's atoms, and its marks are the means around their 10% and 90% points. Its count includes its share of the bonds, so a formally empty shell has one too.", "What a shell has below the lowest energy that is counted, as in the 2s bands of N, O and F, is left out, so its count can be short.", "Energies are from the valence-band top, and states are counted down to −12 eV, or −17 for Rb 4p and K 3p. A shell may have gaps between its marks, so its centre is a mean and needn't be a level. Weight in a distant band can pull a mark far out, and the centre too.", "The U lowers the filled states of the shell that it acts on and raises the empty ones, so these figures depend on its size.", "In reality the 5f states of Pu are much changed by spin–orbit coupling and by correlation, which are left out, so their figures are only a rough guide.", "The shares of the highest filled and the lowest empty state are means over any states that are degenerate with them. Those within 0.3 eV can differ, since a flatter band nearby can outweigh that state.", "The rest of the states lies in shells that aren't named, such as most elements' outer s, or in no orbital, as between the atoms. Most metals' empty p shells aren't projected on, so their neighbours' counts and shares take in part of that weight.", "The d shell of Pu is wide enough to take in part of the neighbours' states, so its weight in the filled states can be too high.", "These states are calculated without spin–orbit coupling, which would split Rb 4p.", "The remaining notes are on the crystal's structure and ground state.", "With spin–orbit coupling a gap in r²SCAN+U is usually too narrow, so it needn't be nearer the real one than the gap without.", "r²SCAN+U can choose the wrong magnetic order, or give one to a crystal that really has none."], "caution": "The crystal's structure or ground state is in some doubt; see the notes after the results.", "values": {"filled_shells": {"Rb 4p": {"electrons_per_atom": 6.0, "centre_eV": -8.98, "lower_mark_eV": -9.2, "upper_mark_eV": -8.8}, "K 3p": {"electrons_per_atom": 6.0, "centre_eV": -11.59, "lower_mark_eV": -11.7, "upper_mark_eV": -11.5}, "Pu 6d": {"electrons_per_atom": 1.6, "centre_eV": -3.4, "lower_mark_eV": -4.1, "upper_mark_eV": -2.3}, "Pu 5f": {"electrons_per_atom": 4.8, "centre_eV": -1.98, "lower_mark_eV": -3.2, "upper_mark_eV": -0.7}, "O 2p": {"electrons_per_atom": 4.4, "centre_eV": -2.28, "lower_mark_eV": -3.8, "upper_mark_eV": -0.4}}, "shares_within_0.3_eV_of_the_valence_band_top_percent": {"O 2p": 79, "Pu 5f": 14, "the rest": 7}, "shares_within_0.3_eV_of_the_conduction_band_bottom_percent": {"Pu 5f": 87, "O 2p": 10, "Pu 6d": 1, "the rest": 2}, "shares_of_the_highest_filled_state_percent": {"O 2p": 73, "Pu 5f": 18, "the rest": 9}, "shares_of_the_lowest_empty_state_percent": {"Pu 5f": 97, "O 2p": 2, "the rest": 1}, "other_spins_edge_below_the_valence_band_top_eV": 0.08, "other_spins_edge_above_the_conduction_band_bottom_eV": 0.09, "top_and_bottom_have_opposite_spins": true}, "structure": {"cell": {"a": 7.922, "c": 17.383}, "sites": [["Rb", "6c", 0, 0, 0.3944], ["K", "3a", 0, 0, 0], ["Pu", "9d", 0.5, 0, 0.5], ["O", "18h", 0.1286, 0.8714, 0.1439], ["O", "18h", 0.1366, 0.8634, 0.7332]], "relaxed_in": "r²SCAN+U (U = 1 eV on Pu)", "starting_structure": "a calculated one from the Alexandria database"}, "ground_state": {"method": "r²SCAN+U", "program": "dft", "energy_above_hull_meV_per_atom": 54, "magnetic_order": "ferrimagnetic", "kind_of_order_is_decided_in_this_method": false}, "notes_on_the_results": {"notes": ["The highest energy at which Rb 4p holds most of the states is −8.74 eV, and the next band begins 4.45 eV above that. The highest energy at which K 3p holds most of the states is −11.49 eV, and the next band begins 2.20 eV above that.", "The remaining notes are on the crystal's structure and ground state.", "The ground state's moments on plutonium are the spins alone, without the orbital moments that spin–orbit coupling brings. The real moments on plutonium, and their order, may be quite different, or they may vanish.", "The magnetic order is undecided, since the lowest states are too close to rank with confidence.", "The electrons with a U may settle in several states, and this is the lowest that a search found in this cell."]}, "run_times": {"this_property": ["r²SCAN+U single point with density of states (18 atoms, 4×4×4 k-mesh, 9×9×9 k-mesh for the density of states, spin-polarised): 3.8 min on 16 vCPUs (Intel Xeon)."]}}